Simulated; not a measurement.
{"formula": "RhPt6Zn", "space_group": "P4/mmm", "property": "electric field gradients and quadrupole couplings", "method": {"name": "r²SCAN", "program": "dft", "known_error": "In our tests on 74 crystals, none a known magnet or with a U, 83 quadrupole couplings lay typically 10% from the measured ones, but small ones can be far off, and in four salts with nearly degenerate d orbitals Fe's Mössbauer splittings were mostly 1.6 to 3 times too large."}, "notes": ["Spin–orbit coupling is left out, which can move the gradients at and beside Pt. In our tests it moved some heavy elements' by next to nothing, and Bi's in Bi₂Se₃ by over half.", "The gradients are those of the magnetic state, whose order, uneven filling of the orbitals or slight distortion can give a site a gradient or an asymmetry that the structure's symmetry forbids.", "The remaining notes are on the crystal's structure and ground state.", "The magnetic orders were compared without spin–orbit coupling, which is strong on Rh, and can change which is lowest.", "r²SCAN can give a metal moments that are too large, or that the real one lacks, and can choose the wrong order."], "caution": "Some of these results are doubtful; see the notes after them.", "values": {"sites": null}, "structure": {"cell": {"a": 3.91, "c": 7.799}, "sites": [["Rh", "1a", 0, 0, 0], ["Pt", "1c", 0.5, 0.5, 0], ["Pt", "1d", 0.5, 0.5, 0.5], ["Pt", "4i", 0, 0.5, 0.2514], ["Zn", "1b", 0, 0, 0.5]], "relaxed_in": "r²SCAN", "starting_structure": "a calculated one from the Alexandria database"}, "ground_state": {"method": "r²SCAN", "program": "dft", "energy_above_hull_meV_per_atom": 14, "magnetic_order": "ferromagnetic"}, "notes_on_the_results": {"notes": ["The gradients are for atoms at rest. Vzz is the tensor's principal value of largest size, in 10²¹ V/m², and η its asymmetry. A site's number counts its element's sites in the structure's order. None is given as a value, since a gradient at Pt didn't settle.", "The gradient at Pt1 didn't settle, since its Vzz of about −0.43 changes by 0.12 on a coarser mesh of k-points.", "At Pt2, Vzz = −7.89 along c and η = 0.", "At Pt3, Vzz = −5.38 at right angles to c and η = 0.33.", "By Löwdin's projections, Pt2's d orbitals hold 9.05 electrons, and dxy + dx²−y² − (dxz + dyz)/2 − dz² is +0.13, with z along the axis of Vzz; Pt3's d orbitals hold 9.00 electrons, and dxy + dx²−y² − (dxz + dyz)/2 − dz² is +0.07, with z along the axis of Vzz. These counts move charge from anions to cations, so they compare only between sites with like neighbours, and to about 0.03 electron. A positive imbalance makes Vzz more positive, but uneven p orbitals, which aren't counted, often outweigh it.", "Vzz at other sites: Rh +1.43, Zn −0.28.", "At another element's site that isn't called unsure, a coarser mesh of k-points may change the gradient by up to a quarter, or by 0.04 × 10²¹ V/m² where it is small."]}, "run_times": {"this_property": ["r²SCAN single point with electric field gradients, 2 runs (8 atoms, spin-polarised, 800 eV cutoff): 71 s (1,536 k-points) and 2.1 min (3,150 k-points) on 16 vCPUs (AMD EPYC).", "r²SCAN single point (8 atoms, 784 k-points, spin-polarised): 45 s on 4 vCPUs (AMD EPYC).", "Together these used 56 vCPU-minutes."]}}